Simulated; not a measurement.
{"title": "Pb in place of Si, by its depth in Si(001)-2×1, with its top layer of As", "sort": "surface segregation", "process": "epitaxy on Si from the vapour, or its doping, pretreatment or contamination", "equation": "Pb (deep) + Si (shallow) → Pb (shallow) + Si (deep)", "surface": "Si(001)-2×1, with its top layer of As: rows of dimers, eight to a cell. It is clean.", "series": [{"series": "surface segregation, as the dopant changes (crystal: Si; face: (001)-2×1; cover: none; top layers: with its top layer of As; where the dopant replaces only Si, whose outermost layer is the buried second one)", "what_changes": "the dopant", "here": "Pb"}, {"series": "surface segregation, as the top layers change (dopant: Pb; crystal: Si; face: (001)-2×1; cover: none)", "what_changes": "the top layers", "here": "with its top layer of As, where the dopant replaces only Si, whose outermost layer is the buried second one"}], "method": {"slab": "The slab has 14 atomic layers, and was built at the bulk's r²SCAN+rVV10 lattice constants. Its lowest two layers are held, as is the underside's ending of H. The top's reconstruction and cover were chosen, and weren't tested against others. The dopant was relaxed from the lattice's sites. No other form, such as an interstitial, was searched for. For this record DFT relaxed all but the 64 held atoms of the slab's 256 (PbSi₂₀₇As₁₆H₃₂), in a periodic cell of 15.37 by 15.37 Å at 90° (2.36 nm²) that is 32.5 Å high.", "dft": "Plane-wave PAW DFT in our DFT code, with a cutoff of 510 eV (around which the plane waves fade out), the single k-point (0.25, 0.25), Gaussian smearing of 0.02 eV and a dipole correction. Structures were converged on r²SCAN+rVV10's own forces, to 0.03 eV/Å unless a doubt says otherwise, by our optimiser, in which a learned potential only chooses the next point. Each energy is then a single point with a search for lower electronic states, magnetic ones included. The values in HSE06-D3(BJ), rev-vdW-DF2, RPBE and ωB97M-V are such single points on r²SCAN+rVV10's structures, and not those methods' own minima or saddles. RPBE has no dispersion term, so can put a state that dispersion binds, as it does a large adsorbed molecule, far too high.", "search": "Each slab was relaxed by DFT from the built lattice, with no search for rebuilt forms, so a lower form may exist."}, "known_errors": ["This sort of step missed our check against measurements. Against 6 measured segregation enthalpies on Si(001) and Ge(001), r²SCAN+rVV10 was off by 0.29 eV on average (53% of their mean size), and too low in 4. On the same structures the error was 0.30 eV (53%) in HSE06-D3(BJ), 0.26 eV (47%) in rev-vdW-DF2, 0.28 eV (51%) in RPBE. Of 9 differences over 0.3 eV between those cases, r²SCAN+rVV10 had the right sign in 8, and was off by 0.39 eV (72%) on average. The references are all one laboratory's, from growth that may not have reached equilibrium, and no compound was checked.", "On our structures, mostly of non-metals, VASP's single points repeated 133 of r²SCAN+rVV10's barriers to 0.008 eV on average (1% of their mean size), and 159 reaction energies to 0.012 eV (1%). A finer k-mesh moved such values by under 0.01 eV on average (under 1%), and by 0.17 eV at most.", "Segregation energies can depend more on the k-mesh than that average, where the dopant gives a carrier. A dopant can also give its carrier to the surface's own states, and its energy then needn't have levelled off by the deep reference's layer.", "Energies are electronic ones, extrapolated to no smearing, with no zero-point, thermal or entropy terms and no spin–orbit coupling. They hold for this slab and coverage, and the slab's size wasn't varied for this case."], "doubts": ["Some of these results are doubtful; see the notes after them."], "values": [{"quantity": "segregation energy to the second atomic layer", "definition": "The neutral slab's energy with the Pb atom there, less that with it in the ninth atomic layer, so it's negative where the shallower site is favoured. There is one Pb atom to 236 Å² of the face, so neither state is the dilute bulk's.", "eV": {"r²SCAN+rVV10": -0.65, "HSE06-D3(BJ)": -0.57, "rev-vdW-DF2": -0.68, "RPBE": -0.68, "ωB97M-V": -0.51}, "agreement": "The slab's 4 methods with dispersion agree on the sign, and span 0.17 eV, or 26% of r²SCAN+rVV10's value. RPBE, without dispersion, has the same sign as r²SCAN+rVV10."}, {"quantity": "segregation energy to the third atomic layer (between the dimer rows)", "definition": "As for the value before, at this site.", "eV": {"r²SCAN+rVV10": -0.49, "HSE06-D3(BJ)": -0.47, "rev-vdW-DF2": -0.48, "RPBE": -0.49, "ωB97M-V": -0.49}, "agreement": "The slab's 4 methods with dispersion agree on the sign, and span 0.02 eV, or 4% of r²SCAN+rVV10's value. RPBE, without dispersion, has the same sign as r²SCAN+rVV10."}, {"quantity": "segregation energy to the third atomic layer (under a dimer row)", "definition": "As for the value before, at this site.", "eV": {"r²SCAN+rVV10": 0.34, "HSE06-D3(BJ)": 0.4, "rev-vdW-DF2": 0.28, "RPBE": 0.29, "ωB97M-V": 0.4}, "agreement": "The slab's 4 methods with dispersion agree on the sign, and span 0.12 eV, or 35% of r²SCAN+rVV10's value. RPBE, without dispersion, has the same sign as r²SCAN+rVV10."}, {"quantity": "segregation energy to the fourth atomic layer (between the dimer rows)", "definition": "As for the value before, at this site.", "eV": {"r²SCAN+rVV10": -0.36, "HSE06-D3(BJ)": -0.34, "rev-vdW-DF2": -0.34, "RPBE": -0.35, "ωB97M-V": -0.35}, "agreement": "The slab's 4 methods with dispersion agree on the sign, and span 0.02 eV, or 6% of r²SCAN+rVV10's value. RPBE, without dispersion, has the same sign as r²SCAN+rVV10."}, {"quantity": "segregation energy to the fourth atomic layer (under a dimer row)", "definition": "As for the value before, at this site.", "eV": {"r²SCAN+rVV10": 0.26, "HSE06-D3(BJ)": 0.27, "rev-vdW-DF2": 0.23, "RPBE": 0.24, "ωB97M-V": 0.27}, "agreement": "The slab's 4 methods with dispersion agree on the sign, and span 0.04 eV, or 15% of r²SCAN+rVV10's value. RPBE, without dispersion, has the same sign as r²SCAN+rVV10."}, {"quantity": "segregation energy to the sixth atomic layer", "definition": "As for the value before, at this site.", "eV": {"r²SCAN+rVV10": -0.02, "HSE06-D3(BJ)": -0.02, "rev-vdW-DF2": -0.02, "RPBE": -0.02, "ωB97M-V": -0.02}, "agreement": "The slab's 4 methods with dispersion agree on the sign, and span 0.00 eV."}], "states": {"about": "All of these are r²SCAN+rVV10's, unless a key names another method. An atom's number is its place in the cell, and a bonded neighbour is any atom within about 1.3 times the sum of the covalent radii, which at a saddle can be a mere contact. Bader's charges are left out where their basins were doubtful, and on a slab with covalent bonds between like atoms, where their signs can mislead. Löwdin's are on another scale, and are too positive by the electrons that their orbitals miss, as their mean shows. A slab's gap and edges are those of the whole thin slab at its k-points, surface states and underside included, so they aren't the material's own. Those points omit Γ, so they can overstate even the slab's gap, and serve only to compare states. The dipole is the whole cell's, and is positive where its positive end is on top.", "each": [{"state": "Pb in the second atomic layer", "formula": "PbSi₂₀₇As₁₆H₃₂", "forms_relaxed_by_dft": 4, "bonded_neighbours_Å": {"Pb23": "Si39 2.61, Si38 2.64, As11 2.73, As7 2.73"}, "loewdin_charges_e": {"Pb23": 0.22, "mean of all atoms": 0.04}, "gap_eV": {"r²SCAN+rVV10": 1.4, "HSE06-D3(BJ)": 1.81}, "band_edges_from_the_vacuum_eV": {"r²SCAN+rVV10": {"highest_filled": -5.7, "lowest_empty": -4.3}, "HSE06-D3(BJ)": {"highest_filled": -5.9, "lowest_empty": -4.09}}, "dipole_e_Å": -0.67, "positions_Å": "As7 8.49 3.59 24.93; As11 8.49 7.94 24.93; Pb23 7.76 5.77 23.45; Si38 5.55 5.77 22.01; Si39 9.70 5.77 21.72"}, {"state": "Pb in the third atomic layer (between the dimer rows)", "formula": "PbSi₂₀₇As₁₆H₃₂", "forms_relaxed_by_dft": 2, "bonded_neighbours_Å": {"Pb38": "Si22 2.61, Si23 2.61, Si54 2.63, Si58 2.63"}, "loewdin_charges_e": {"Pb38": 0.09, "mean of all atoms": 0.04}, "gap_eV": {"r²SCAN+rVV10": 1.41, "HSE06-D3(BJ)": 1.82}, "band_edges_from_the_vacuum_eV": {"r²SCAN+rVV10": {"highest_filled": -5.7, "lowest_empty": -4.29}, "HSE06-D3(BJ)": {"highest_filled": -5.9, "lowest_empty": -4.08}}, "dipole_e_Å": -0.66, "positions_Å": "Si22 3.45 5.77 23.45; Si23 8.08 5.77 23.45; Pb38 5.77 5.77 22.24; Si54 5.77 3.70 20.61; Si58 5.77 7.83 20.61"}, {"state": "Pb in the third atomic layer (under a dimer row)", "formula": "PbSi₂₀₇As₁₆H₃₂", "forms_relaxed_by_dft": 2, "bonded_neighbours_Å": {"Pb39": "Si55 2.54, Si59 2.54, Si24 2.56, Si23 2.56"}, "loewdin_charges_e": {"Pb39": 0.09, "mean of all atoms": 0.04}, "gap_eV": {"r²SCAN+rVV10": 1.37, "HSE06-D3(BJ)": 1.76}, "band_edges_from_the_vacuum_eV": {"r²SCAN+rVV10": {"highest_filled": -5.66, "lowest_empty": -4.3}, "HSE06-D3(BJ)": {"highest_filled": -5.85, "lowest_empty": -4.09}}, "dipole_e_Å": -0.67, "positions_Å": "Si23 7.73 5.77 23.47; Si24 11.49 5.76 23.47; Pb39 9.61 5.77 21.73; Si55 9.61 3.66 20.30; Si59 9.61 7.87 20.30"}, {"state": "Pb in the fourth atomic layer (between the dimer rows)", "formula": "PbSi₂₀₇As₁₆H₃₂", "forms_relaxed_by_dft": 2, "bonded_neighbours_Å": {"Pb58": "Si74 2.61, Si75 2.61, Si38 2.61, Si42 2.61"}, "loewdin_charges_e": {"Pb58": 0.09, "mean of all atoms": 0.04}, "gap_eV": {"r²SCAN+rVV10": 1.4, "HSE06-D3(BJ)": 1.81}, "band_edges_from_the_vacuum_eV": {"r²SCAN+rVV10": {"highest_filled": -5.71, "lowest_empty": -4.3}, "HSE06-D3(BJ)": {"highest_filled": -5.91, "lowest_empty": -4.1}}, "dipole_e_Å": -0.67, "positions_Å": "Si38 5.77 5.58 22.29; Si42 5.77 9.79 22.29; Pb58 5.76 7.69 20.74; Si74 3.75 7.69 19.09; Si75 7.78 7.69 19.09"}, {"state": "Pb in the fourth atomic layer (under a dimer row)", "formula": "PbSi₂₀₇As₁₆H₃₂", "forms_relaxed_by_dft": 2, "bonded_neighbours_Å": {"Pb59": "Si43 2.54, Si39 2.54, Si76 2.55, Si75 2.55"}, "loewdin_charges_e": {"Pb59": 0.06, "mean of all atoms": 0.04}, "gap_eV": {"r²SCAN+rVV10": 1.39, "HSE06-D3(BJ)": 1.8}, "band_edges_from_the_vacuum_eV": {"r²SCAN+rVV10": {"highest_filled": -5.69, "lowest_empty": -4.3}, "HSE06-D3(BJ)": {"highest_filled": -5.89, "lowest_empty": -4.09}}, "dipole_e_Å": -0.67, "positions_Å": "Si39 9.61 5.59 21.87; Si43 9.61 9.78 21.87; Pb59 9.61 7.69 20.43; Si75 7.43 7.69 19.09; Si76 11.79 7.69 19.09"}, {"state": "Pb in the sixth atomic layer", "formula": "PbSi₂₀₇As₁₆H₃₂", "forms_relaxed_by_dft": 2, "bonded_neighbours_Å": {"Pb87": "Si102 2.56, Si75 2.57, Si71 2.57, Si103 2.59"}, "loewdin_charges_e": {"Pb87": 0.08, "mean of all atoms": 0.04}, "gap_eV": {"r²SCAN+rVV10": 1.39, "HSE06-D3(BJ)": 1.79}, "band_edges_from_the_vacuum_eV": {"r²SCAN+rVV10": {"highest_filled": -5.69, "lowest_empty": -4.3}, "HSE06-D3(BJ)": {"highest_filled": -5.89, "lowest_empty": -4.1}}, "dipole_e_Å": -0.67, "positions_Å": "Si71 7.62 3.67 19.35; Si75 7.62 7.86 19.35; Pb87 7.64 5.77 17.86; Si102 5.59 5.77 16.32; Si103 9.78 5.77 16.41"}, {"state": "Pb in the ninth atomic layer", "formula": "PbSi₂₀₇As₁₆H₃₂", "forms_relaxed_by_dft": 2, "bonded_neighbours_Å": {"Pb139": "Si122 2.57, Si155 2.57, Si151 2.57, Si123 2.58"}, "loewdin_charges_e": {"Pb139": 0.08, "mean of all atoms": 0.04}, "gap_eV": {"r²SCAN+rVV10": 1.37, "HSE06-D3(BJ)": 1.78}, "band_edges_from_the_vacuum_eV": {"r²SCAN+rVV10": {"highest_filled": -5.68, "lowest_empty": -4.31}, "HSE06-D3(BJ)": {"highest_filled": -5.88, "lowest_empty": -4.1}}, "dipole_e_Å": -0.67, "positions_Å": "Si122 5.59 7.69 15.24; Si123 9.79 7.69 15.31; Pb139 7.71 7.69 13.79; Si151 7.70 5.60 12.29; Si155 7.70 9.78 12.29"}]}, "notes_on_the_results": {"doubts": ["As DFT relaxed the state “Pb in the third atomic layer (under a dimer row)”, As8–Pb39 and As11–Pb39 parted."]}, "run_times": ["r²SCAN+rVV10 relaxation in our DFT code, with the learned potential PET-MAD choosing the steps, 16 runs (256 atoms): 217 to 815 s each on 16 vCPUs (AMD EPYC, Intel Xeon).", "r²SCAN+rVV10 single point in our DFT code, with a search for lower electronic states, 16 runs (256 atoms): 251 to 831 s each on 16 vCPUs (AMD EPYC, AMD EPYC 9755, Intel Xeon, Intel Xeon 6975P-C).", "rev-vdW-DF2 single point in our DFT code, with a search for lower electronic states, 7 runs (256 atoms): 160 to 1,294 s each on 16 vCPUs (AMD EPYC, AMD EPYC 9755, Intel Xeon).", "RPBE single point in our DFT code, with a search for lower electronic states, 7 runs (256 atoms): 145 to 282 s each on 16 vCPUs (AMD EPYC, Intel Xeon).", "HSE06-D3(BJ) single point in our DFT code, with a search for lower electronic states, 7 runs (256 atoms): 37 to 49 s each on one H100.", "ωB97M-V single point in our DFT code, with a search for lower electronic states, 7 runs (256 atoms): 151 to 165 s each on one H100.", "a run of our DFT code that needed more memory, 7 runs (256 atoms): 425 to 1,319 s each on 16 vCPUs (AMD EPYC, Intel Xeon)."]}